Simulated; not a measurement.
{"formula": "Ca3Au4Ge2", "space_group": "C2/m", "property": "orbital make-up of the electronic states", "method": {"name": "r²SCAN, with Löwdin's projections of the states", "program": "our DFT code", "known_error": "In our tests on 61 crystals, our DFT code and VASP agreed within 0.05 eV on a centre and 1 point on a share nine times in ten, but another choice of orbitals often changes a share by 10 to 60% of itself, and typically moves a centre by 0.1 eV, or by 0.3 for an early metal's d and 0.7 for a metal's p."}, "notes": ["Our DFT code projects the states on free atoms' orbitals, made orthogonal by Löwdin's method, and our own script averages over energy, so counts and shares are approximate.", "A shell's centre is the mean energy of the middle 80% of its filled states, over all its element's atoms, and its marks are the means around their 10% and 90% points. Its count includes its share of the bonds, so a formally empty shell has one too.", "Energies are from the Fermi level, and states are counted down to −12 eV, or −17 for Ge 4s and Ge 4p. A shell may have gaps between its marks, so its centre is a mean and needn't be a level. Weight in a distant band can pull a mark far out, and the centre too.", "Densities of states are of both spins, and are converged to about 5%, except beside narrow peaks and in dips. Those at the Fermi level are averaged over about 0.1 eV, so beside a steep edge they take in its tail.", "The rest of the states lies in shells that aren't named, such as most elements' outer s, or in no orbital, as between the atoms. Most metals' empty p shells aren't projected on, so their neighbours' counts and shares take in part of that weight.", "The empty d shell of Ca is projected on for the shares, and not for the counts.", "The d shell of Ca is wide enough to take in part of the neighbours' states, so its weight at the Fermi level can be too high.", "These states are calculated without spin–orbit coupling, which would split Au 5d."], "structure": {"cell": {"a": 10.68, "b": 4.54, "c": 8.784, "beta": 112.94}, "sites": [["Ca", "2a", 0, 0, 0], ["Ca", "4i", 0.3562, 0, 0.3142], ["Au", "4i", 0.0917, 0, 0.4127], ["Au", "4i", 0.2822, 0, 0.9316], ["Ge", "4i", 0.3499, 0, 0.6812]], "relaxed_in": "r²SCAN", "starting_structure": "a calculated one from the Alexandria database"}, "values": {"filled_shells": {"Au 5d": {"electrons_per_atom": 9.7, "centre_eV": -4.8, "lower_mark_eV": -5.8, "upper_mark_eV": -3.6}, "Ge 4s": {"electrons_per_atom": 1.7, "centre_eV": -8.51, "lower_mark_eV": -10.2, "upper_mark_eV": -2.4}, "Ge 4p": {"electrons_per_atom": 3.5, "centre_eV": -2.86, "lower_mark_eV": -6.0, "upper_mark_eV": -0.4}}, "states_at_the_fermi_level_per_eV_per_atom": 0.44, "mean_states_per_eV_per_atom_in_ranges_from_the_fermi_level": {"−1.5 to 0 eV": 0.43, "−0.3 to 0 eV": 0.4, "0 to 0.3 eV": 0.44, "0 to 1.5 eV": 0.34}, "shares_at_the_fermi_level_percent": {"Ge 4p": 37, "Ca 3d": 28, "Au 5d": 10, "Ge 4s": 2, "the rest": 23}, "states_at_the_fermi_level_per_eV_per_atom_of_its_element": {"Ca 3d": 0.37, "Au 5d": 0.1, "Ge 4s": 0.041, "Ge 4p": 0.73}}, "ground_state": {"method": "r²SCAN", "program": "our DFT code", "energy_above_hull_meV_per_atom": 40, "magnetic_order": "none"}, "notes_on_the_results": {"notes": ["Within 1.5 eV of the Fermi level the density of states, per eV and atom and averaged over about 0.1 eV, is highest (0.54) at −1.00 eV. It stays above half of that from −1.93 to +0.72 eV, which reaches beyond those 1.5 eV. Within 1.5 eV of the Fermi level it is lowest (0.22) at +0.95 eV."]}, "run_times": {"this_property": ["Our DFT code, r²SCAN single point with density of states, 2 runs (9 atoms, 9×9×9 k-mesh, 17×17×17 k-mesh for the density of states): 94 to 98 s each on 16 vCPUs (AMD EPYC).", "Of these, the runs added for the analysis of the shells (methods run: r²SCAN) used 25 vCPU-minutes.", "Of these, the runs added for the analysis of the Fermi level (methods run: r²SCAN) used 26 vCPU-minutes.", "A calculation may also rest on runs that weren't added for it."]}}